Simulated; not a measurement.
{"formula": "CsLuCuSe3", "space_group": "P2_1/m", "property": "orbital make-up of the electronic states", "method": {"name": "r²SCAN+rVV10, with Löwdin's projections of the states", "program": "our DFT code", "known_error": "In our tests on 61 crystals, our DFT code and VASP agreed within 0.05 eV on a centre and 1 point on a share nine times in ten, but another choice of orbitals often changes a share by 10 to 60% of itself, and typically moves a centre by 0.1 eV, or by 0.3 for an early metal's d and 0.7 for a metal's p."}, "notes": ["Our DFT code projects the states on free atoms' orbitals, made orthogonal by Löwdin's method, and our own script averages over energy, so counts and shares are approximate.", "A shell's centre is the mean energy of the middle 80% of its filled states, over all its element's atoms, and its marks are the means around their 10% and 90% points. Its count includes its share of the bonds, so a formally empty shell has one too.", "Energies are from the Fermi level, and states are counted down to −12 eV, or −17 for Cs 5p, Lu 5d and Se 4p. A shell may have gaps between its marks, so its centre is a mean and needn't be a level. Weight in a distant band can pull a mark far out, and the centre too.", "Densities of states are of both spins, and are converged to about 5%, except beside narrow peaks and in dips. Those at the Fermi level are averaged over about 0.1 eV, so beside a steep edge they take in its tail.", "The empty d shell of Cs isn't projected on, though those of Ca, Sr and Ba are. So the other atoms' figures take in part of that weight, and can read up to about a fifth higher than they would beside one of those three.", "The rest of the states lies in shells that aren't named, such as most elements' outer s, or in no orbital, as between the atoms. Most metals' empty p shells aren't projected on, so their neighbours' counts and shares take in part of that weight.", "The d shell of Lu is wide enough to take in part of the neighbours' states, so its weight in the filled states and at the Fermi level can be too high.", "r²SCAN puts Lu's filled 4f levels too high, so their centre is too shallow.", "These states are calculated without spin–orbit coupling, which would split Cs 5p, Lu 4f and Se 4p."], "structure": {"cell": {"a": 9.538, "b": 3.994, "c": 9.893, "beta": 113.21}, "sites": [["Cs", "2e", 0.2211, 0.25, 0.2538], ["Lu", "2e", 0.6755, 0.25, 0.1371], ["Cu", "2e", 0.0805, 0.25, 0.6081], ["Se", "2e", 0.122, 0.25, 0.8644], ["Se", "2e", 0.517, 0.25, 0.8353], ["Se", "2e", 0.8124, 0.25, 0.4505]], "relaxed_in": "r²SCAN+rVV10", "starting_structure": "a calculated one from the Open Quantum Materials Database"}, "values": {"filled_shells": {"Cs 5p": {"electrons_per_atom": 6.0, "centre_eV": -8.13, "lower_mark_eV": -8.5, "upper_mark_eV": -7.8}, "Lu 5d": {"electrons_per_atom": 2.0, "centre_eV": null, "lower_mark_eV": null, "upper_mark_eV": -1.0}, "Lu 4f": {"electrons_per_atom": 14.0, "centre_eV": -4.06, "lower_mark_eV": -4.1, "upper_mark_eV": -4.0}, "Cu 3d": {"electrons_per_atom": 9.6, "centre_eV": -2.43, "lower_mark_eV": -3.7, "upper_mark_eV": -0.8}, "Se 4p": {"electrons_per_atom": 4.8, "centre_eV": -2.09, "lower_mark_eV": -4.1, "upper_mark_eV": -0.5}}, "states_at_the_fermi_level_per_eV_per_atom": 0.55, "mean_states_per_eV_per_atom_in_ranges_from_the_fermi_level": {"−1.5 to 0 eV": 0.95, "−0.3 to 0 eV": 0.67, "0 to 0.3 eV": 0.4, "0 to 1.5 eV": 0.11}, "shares_at_the_fermi_level_percent": {"Se 4p": 68, "Cu 3d": 25, "Lu 5d": 3, "the rest": 4}, "states_at_the_fermi_level_per_eV_per_atom_of_its_element": {"Lu 5d": 0.099, "Lu 4f": 0.013, "Cu 3d": 0.83, "Se 4p": 0.74}}, "ground_state": {"method": "r²SCAN+rVV10", "program": "our DFT code", "energy_above_hull_meV_per_atom": 36, "magnetic_order": "none"}, "notes_on_the_results": {"notes": ["Part of Lu 5d lies far down, among the s bands, which pull its lower mark down to −12.0 eV, and can pull its centre too, which comes out at −3.35 eV, so neither is given as a value.", "Within 1.5 eV of the Fermi level the density of states, per eV and atom and averaged over about 0.1 eV, is highest (1.54) at −1.40 eV. It stays above half of that from −1.83 to −0.93 eV, which reaches beyond those 1.5 eV. Within 1.5 eV of the Fermi level it is lowest (0.000) at the upper end of that range."]}, "run_times": {"this_property": ["Our DFT code, r²SCAN+rVV10 single point with density of states (12 atoms, 144 k-points, 1,088-point k-mesh for the density of states): 2.0 min on 16 vCPUs (Intel Xeon)."]}}